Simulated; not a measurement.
{"formula": "Na2TlCrBr6", "space_group": "R3", "property": "magnetic ordering temperature, exchange couplings and magnons", "method": {"name": "r²SCAN+U+rVV10 (U = 1 eV on Cr) fit to collinear orders' energies, with a classical Monte Carlo", "program": "The DFT code and UppASD 6.0.2", "known_error": "On oxides and fluorides with a U it was mostly too low, and came within a quarter of the measured ordering temperature for 7 of 9 in our first test but only 1 of 11 in a second, where it gave 0.1 to 2 times the measured one, and it was far too high for a ferromagnetic iodide."}, "notes": ["These values belong to the calculated collinear order, which may well not be the real one, and another order would have others.", "The couplings are from the energies of collinear orders, with the relaxed crystal held. 10 runs were made, in cells of up to 40 atoms. The k-meshes have 12 to 25 points.", "The model leaves out anisotropy, which can hold a collinear order against a small gain.", "The Curie–Weiss temperature is much rougher than an ordering temperature, and can have the wrong sign where couplings compete.", "A coupling's neighbours are the number of such pairs that an atom of its first site has, on average.", "With the same couplings, quantum spins S would have mean-field and Curie–Weiss temperatures (S + 1)/S times as large as these classical ones.", "With a U the couplings and magnons may still be too strong. Classical spins order too low, which can hide that in the temperature.", "The values leave out spin–orbit coupling.", "The remaining notes are on the crystal's structure and ground state.", "In our tests on five chlorides and bromides, the gap in r²SCAN with a U was up to 1.5 eV too narrow.", "r²SCAN+U+rVV10 can choose the wrong magnetic order, or give one to a crystal that really has none."], "caution": "Some of these results are doubtful; see the notes after them.", "structure": {"cell": {"a": 7.2, "c": 19.744}, "sites": [["Na", "3a", 0, 0, 0], ["Na", "3a", 0, 0, 0.4779], ["Tl", "3a", 0, 0, 0.1853], ["Cr", "3a", 0, 0, 0.6685], ["Br", "9b", -0.0025, 0.2896, 0.7411], ["Br", "9b", 0.0325, 0.7368, 0.5912]], "relaxed_in": "r²SCAN+U+rVV10 (U = 1 eV on Cr)", "starting_structure": "a calculated one from the Alexandria database"}, "values": {"curie_temperature_K": null, "mean_field_temperature_K": null, "curie_weiss_temperature_K": -0.19, "model_keeps_the_order": false, "magnon_bandwidth_meV": null, "mean_spins_with_what_they_induce_μB": {"Cr": 3.0}, "chief_couplings": [{"pair": "Cr–Cr", "distance_Å": 7.2, "neighbours": 6, "J_meV": -0.07}, {"pair": "Cr–Cr", "distance_Å": 7.78, "neighbours": 6, "J_meV": 0.06}]}, "ground_state": {"method": "r²SCAN+U+rVV10", "program": "dft", "energy_above_hull_meV_per_atom": 63, "magnetic_order": "ferromagnetic", "kind_of_order_is_decided_in_this_method": false}, "notes_on_the_results": {"notes": ["They are fitted to E = −Σ J e·e over pairs of unit vectors, so a positive J favours parallel spins. There are 2 couplings, out to 7.8 Å, which take in those of longer bonds. The fit misses the energies by 0.01 meV per spin, where those energies span 0.49 meV per spin. One of the orders lies 0.15 meV per spin below the calculated order.", "All of one atom's couplings add up to: Cr −0.05 meV.", "Cooled in UppASD, the model ends in a spiral or canted state, 0.15 meV per spin below this order. In that state the Cr–Cr pairs at 7.20 Å that are parallel in this order have a mean cosine of −0.37, and the Cr–Cr pairs at 7.78 Å that are parallel in this order have a mean cosine of +0.29.", "In a classical Monte Carlo (UppASD) the cooled state orders at 0.32 K, against 0.95 K in mean field. Since that state isn't the collinear order that was calculated, neither of its temperatures is given as a value. Many other orders have almost the same energy, and the order in which the simulated sample began may only be frozen in, so the Monte Carlo's figure is an upper bound.", "The remaining notes are on the crystal's structure and ground state.", "The magnetic order is undecided, since the lowest states are too close to rank with confidence. The spins lie 7.2 Å or more apart and hardly couple, so they would be paramagnetic at all but the lowest temperatures.", "The gap depends on the order: in r²SCAN+U+rVV10 and on the same k-points, another state, with opposed spins and no net moment, has a gap that is 0.14 eV wider."]}, "run_times": {"this_property": ["r²SCAN+U+rVV10 single point, 10 runs (spin-polarised): from 13 s (20 atoms, 18 k-points) to 36 s (40 atoms, 12 k-points) on 16 vCPUs (Intel Xeon), summing to 3.9 min.", "UppASD, classical Heisenberg Monte Carlo temperature scan with the model's ground state (1 spin and 6 couplings per cell, supercells of some thousands of spins): 53 s on 16 vCPUs (AMD EPYC).", "Together these used 77 vCPU-minutes."]}}